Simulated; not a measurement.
{"formula": "LiCa2Zn2P3", "space_group": "P6_3/mmc", "property": "spin–orbit splittings at the band edges", "method": {"name": "r²SCAN with spin–orbit coupling", "program": "dft", "known_error": "In our tests on 11 semiconductors with no atom heavier than tellurium, r²SCAN's split-off energies were typically 5% under the measured ones (in Carrier and Wei, arXiv:cond-mat/0403409), while its gaps are usually too narrow, and its spin splittings have had only one test against measurement (Sakano et al., arXiv:1205.3005)."}, "notes": ["The bands, and so the gap, were made self-consistent with spin–orbit coupling, with no atom moved.", "The crystal has an inversion, which with time reversal keeps every level twofold, so no band's spins are split.", "The remaining notes are on the crystal's structure and ground state.", "The gap in r²SCAN is typically 20 to 30% too narrow, by our tests."], "structure": {"cell": {"a": 4.089, "c": 21.061}, "sites": [["Li", "2c", "1/3", "2/3", 0.25], ["Ca", "4e", 0, 0, 0.1594], ["Zn", "4f", "1/3", "2/3", 0.5432], ["P", "2d", "1/3", "2/3", 0.75], ["P", "4f", "1/3", "2/3", 0.0758]], "relaxed_in": "r²SCAN", "starting_structure": "a calculated one, made by putting other elements into a structure from the Materials Project or the Crystallography Open Database and relaxing it with the learned potential PET-OMat"}, "values": {"r²SCAN_gap_without_the_coupling_eV": 1.14, "r²SCAN_gap_with_the_coupling_eV": 1.12, "valence_top_at": "Γ", "conduction_bottom_at": "Γ", "valence_spin_splitting_meV": 0, "valence_spin_splitting_coefficient_α_eV_Å": 0, "conduction_spin_splitting_meV": 0, "conduction_spin_splitting_coefficient_α_eV_Å": 0}, "ground_state": {"method": "r²SCAN", "program": "dft", "energy_above_hull_meV_per_atom": 21, "magnetic_order": "none"}, "notes_on_the_results": {"notes": ["Without the coupling, neither edge is a threefold level that lies clear of the other bands, so no split-off energy is given."]}, "run_times": {"this_property": ["r²SCAN+SOC single point with band energies (16 atoms, 72 k-points, with a search for the band edges over many further k-points): 14 s on 16 vCPUs (Intel Xeon)."]}}